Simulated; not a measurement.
{"formula": "Na6(PO4)2·H2O", "space_group": "C2/c", "property": "surface energy and band edges", "of": {"face": "(0 0 1)", "termination": "O, with Na at 0.22 Å beneath it as cut"}, "method": {"name": "r²SCAN on a slab, with HSE06 for the band edges that are marked so", "program": "dft", "known_error": "In our tests on ten faces, ionisation energies were on average 0.4 eV off in HSE06 and 0.8 in r²SCAN, and up to 1.1 and 1.7 too low (MgO), and seven faces' affinities 0.3 and 0.4 eV off on average, and up to 0.9 and 1.2; the surface energy is untested."}, "notes": ["The band edges are the crystal's own, and leave out the face's states in the gap.", "The cut breaks 23.3 Na–O (2.36 to 2.37 Å) bonds per nm², for the two new faces together.", "The slab is bare and stoichiometric. A learned potential (PET-OMat) chose its cut and starting positions, from which r²SCAN relaxed it, with its middle held. A reconstruction may have been missed.", "The remaining notes are on the crystal's structure and ground state.", "The gap in r²SCAN is typically 20 to 30% too narrow, by our tests."], "caution": "Some of these results are doubtful; see the notes after them.", "structure": {"cell": {"a": 9.546, "b": 5.397, "c": 16.839, "beta": 102.96}, "sites": [["Na", "8f", -0.0008, 0.0951, 0.0984], ["Na", "8f", 0.1485, 0.3311, 0.7845], ["Na", "8f", 0.1839, 0.4731, 0.9519], ["H", "8f", 0.0834, 0.1522, 0.2718], ["P", "8f", 0.1576, 0.3868, 0.6131], ["O", "4e", 0, 0.0434, 0.25], ["O", "8f", 0.0314, 0.4774, 0.6488], ["O", "8f", 0.1014, 0.2332, 0.5349], ["O", "8f", 0.245, 0.3883, 0.0936], ["O", "8f", 0.2427, 0.2825, 0.3241]], "relaxed_in": "r²SCAN", "starting_structure": "a measured one from the Crystallography Open Database", "slab": {"atoms": 76, "thickness_A": 32.8, "surface_cell": {"a": 5.4, "b": 5.48, "gamma": 60.5}}}, "values": {"surface_energy_J_per_m2": 0.52, "ionisation_energy_eV": 5.69, "electron_affinity_eV": 0.31, "ionisation_energy_hse06_eV": 6.51, "electron_affinity_hse06_eV": 0.05, "gap_at_face_eV": 4.63, "filled_surface_states_above_valence_top_eV": 0.33, "empty_surface_states_below_conduction_bottom_eV": 0.43, "tensile_surface_stress_averaged_over_directions_N_per_m": 0.8, "outer_atoms_move_out_from_slab_middle_A": {"O": -0.08}}, "ground_state": {"method": "r²SCAN", "program": "dft", "energy_above_hull_meV_per_atom": 0, "magnetic_order": "none"}, "notes_on_the_results": {"notes": ["The lowest of the face's empty states lies only 0.73 eV under the vacuum level, and so may reach well outside the face."]}, "run_times": {"this_property": ["The learned potential PET-OMat, first guess at the structure, which DFT may not use (38 atoms): 13 s on 4 vCPUs (AMD EPYC).", "The learned potential PET-OMat, screening and relaxations of candidate slabs, 4 runs: from 2.6 min (at most 128 atoms, 1 face) to 20 min (at most 128 atoms, 14 faces) on 16 vCPUs, summing to 35 min.", "r²SCAN relaxation in a fixed cell, 7 runs (cell with vacuum): from 14 s (38 atoms, 9 k-points, 6 steps) to 1.8 min (190 atoms, 3 k-points, 8 steps) on 16 vCPUs, summing to 5.4 min.", "r²SCAN single point, 11 runs: from 6 s (38 atoms, 16 k-points, cell with vacuum) to 2.8 min (190 atoms, 8 k-points, cell with vacuum) on 16 vCPUs, summing to 7.7 min.", "r²SCAN single point, 2 runs (38 atoms): 14 s (9 k-points, cell with vacuum) and 41 s (28 k-points) on 4 vCPUs (Intel Xeon).", "r²SCAN single point with band energies, 3 runs (cell with vacuum): from 78 s (76 atoms, 16 k-points, bands at 38 k-points) to 5.0 min (190 atoms, 8 k-points, bands at 22 k-points) on 16 vCPUs, summing to 8.5 min.", "r²SCAN single point with band energies, 2 runs (38 atoms, bands at 1 k-point): 12 s (15 k-points) and 22 s (16 k-points) on 4 vCPUs (Intel Xeon).", "HSE06 single point with band energies (38 atoms, 15 k-points, bands at 2 k-points): 23 s on 16 vCPUs (AMD EPYC).", "HSE06 single point, 3 runs (cell with vacuum): from 54 s (38 atoms, 9 k-points) to 4.2 min (114 atoms, 3 k-points) on 16 vCPUs, summing to 6.5 min.", "Together these used 17 vCPU-hours.", "These runs were for 4 cuts of its faces together."]}}